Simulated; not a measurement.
{"formula": "Mg3Sb2", "space_group": "P-3m1", "property": "relaxed structure and ground state", "method": {"name": "vdW-DF-cx", "program": "VASP 6.6.1", "in_general": "The crystal is relaxed with density functional theory in VASP, a plane-wave PAW code, using vdW-DF-cx, a nonlocal van der Waals functional, with spin. DFT starts from a learned potential's guess (PET-MAD or PET-OMat) where that lies near the starting structure, and from the starting structure too where the guess goes far. A few collinear magnetic orders are tried wherever a moment survives, and the relaxation keeps the starting symmetry unless such an order lowers it. All this is at 0 K, for perfectly ordered crystals, without zero-point energy, spin–orbit coupling or a Hubbard U. VASP gives the energies, forces and stresses, and our own optimiser moves the atoms and the cell, with the stress corrected for the finite cutoff."}, "structure": {"cell": {"a": 4.563, "c": 7.226}, "sites": [["Mg", "1a", 0, 0, 0], ["Mg", "2d", "1/3", "2/3", 0.3678], ["Sb", "2d", "1/3", "2/3", 0.775]], "relaxed_in": "vdW-DF-cx", "starting_structure": "a measured one from the Crystallography Open Database", "before_relaxation": {"space_group": "P-3m1", "cell": {"a": 4.573, "c": 7.229}, "sites": [["Mg", "1a", 0, 0, 0], ["Mg", "2d", "1/3", "2/3", 0.37], ["Sb", "2d", "1/3", "2/3", 0.765]]}}, "values": {"volume_Å3_per_atom": 26.06, "density_g_per_cm3": 4.03, "formation_energy_eV_per_atom": -0.401, "band_gap_eV": 0.24, "least_direct_gap_eV": 1.18, "magnetic_order": "none"}, "measured": ["Measured at an unlisted temperature: a = 4.573 Å and c = 7.229 Å (Zeitschrift für Physikalische Chemie, Abteilung B: Chemie der Elementarprozesse, Aufbau der Materie 21, 138, 1933; COD 1539534). Cells that old were often given in kX units, and so may be 0.2% too short. The relaxed volume is 0.5% smaller. In the measured cell, the relaxed fractional coordinates put every atom within 0.08 Å of its measured place."], "notes_on_the_results": {"notes": ["Relaxed Mg₃Sb₂: space group P-3m1, 5 atoms in the primitive cell, 26.06 Å³ per atom, 4.03 g/cm³", "Neighbours: Mg1 has 6 Sb at 3.10 Å [octahedron, angles 85 to 95°]. Mg2 has 4 Sb (3 at 2.83 and 1 at 2.94 Å) and 3 Mg at 3.25 Å. Sb has 7 Mg (3 at 2.83, 1 at 2.94 and 3 at 3.10 Å).", "Formation energy: −0.401 eV per atom, from hcp Mg (space group P6_3/mmc) and rhombohedral Sb (space group R-3m).", "Magnetism: no moments survive from a start with parallel spins.", "Band gap (vdW-DF-cx): 0.24 eV, indirect, from Γ to a point near k = (0.43, 0, 0.35). The least direct gap is 1.18 eV, at Γ. Here k is in the reciprocal axes of the conventional cell."]}, "run_times": {"this_calculation": ["VASP, vdW-DF-cx single point, 2 runs (5 atoms): 28 s (240 k-points) and 33 s (48 k-points, spin-polarised, light settings) on 16 vCPUs.", "The learned potential PET-OMat, finite-difference Hessian to precondition DFT's relaxation, 2 runs (5 atoms): 11 to 14 s each on 4 vCPUs (Intel Xeon).", "VASP, vdW-DF-cx relaxation, 2 runs (5 atoms, 3 steps): 85 s (100 k-points) and 98 s (240 k-points) on 16 vCPUs (AMD EPYC).", "VASP, vdW-DF-cx single point with band energies (5 atoms, 240 k-points, bands at 166 k-points): 90 s on 16 vCPUs (Intel Xeon).", "Together these used 91 vCPU-minutes."]}}